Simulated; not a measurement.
{"formula": "Hf3O3N2", "space_group": "Cm", "property": "point defect", "of": {"defect": "Al on Hf's site", "site": ["Hf", "2a", 0.7263, 0, 0.8844]}, "method": {"name": "r²SCAN supercell at one k-point, searched from several starting structures in PBEsol, relaxed in VASP, given its energies by single points in our DFT code, corrected for its size, and set against HSE06's band edges", "program": "VASP 6.6.1 for the supercells' structures, with our DFT code for their energies, our DFT code for the band edges and the permittivity, our DFT code for the search for higher spins, and pydefect 0.10.1 for the correction", "known_error": "Twenty-four acceptors' levels were 0.26 eV from measured ones on average, and mostly too deep; formation energies were 0.5 eV off for Schottky and Frenkel pairs, nearly all in halides, and a like calculation of neutral oxygen vacancies was 0.8 eV off. All those tests but the oxygen vacancies' had VASP's energies for the supercells, and not our DFT code's. For those energies the cells weren't relaxed again in our DFT code, which would usually change the energies only slightly. A capture's relaxation and emission peak are more sensitive to that."}, "notes": ["Charges from +1 to −1 were calculated, in a supercell of 80 atoms whose images lie 10.6 Å apart. There, at one mean-value k-point, away from Γ, VASP relaxed ten defect structures with PBEsol, and then, with r²SCAN, the best at each charge that the defect held. A relaxation stops, often at its first step in the second functional, once it is predicted to gain under 4 meV more in the first or 8 meV in the second, and that gain is counted. One that runs out of steps may have up to 50 meV left. The size correction (after Kumagai and Oba) uses a static permittivity of 13 to 22 by axis. Of three sites it is on the one that is lowest at a charge of −1, by 0.07 and 0.11 eV in PBEsol. Its other charges were started only there, and on another site its levels may differ. Of the six sites that Hf has, only three were calculated.", "The remaining notes are on the crystal's structure and ground state.", "The gap in r²SCAN is typically 20 to 30% too narrow, by our tests."], "caution": "Some of these results are doubtful; see the notes after them.", "structure": {"cell": {"a": 10.568, "b": 3.988, "c": 10.609, "beta": 90.64}, "sites": [["Hf", "2a", 0, 0, 0], ["Hf", "2a", 0.0063, 0, 0.3844], ["Hf", "2a", 0.055, 0, 0.6908], ["Hf", "2a", 0.6798, 0, 0.1912], ["Hf", "2a", 0.7188, 0, 0.4992], ["Hf", "2a", 0.7263, 0, 0.8844], ["O", "2a", 0.1095, 0, 0.1823], ["O", "2a", 0.5532, 0, 0.0202], ["O", "2a", 0.6149, 0, 0.6883], ["O", "2a", 0.8179, 0, 0.3276], ["O", "2a", 0.9054, 0, 0.8198], ["O", "2a", 0.9073, 0, 0.5551], ["N", "2a", 0.1588, 0, 0.8652], ["N", "2a", 0.1623, 0, 0.5205], ["N", "2a", 0.5637, 0, 0.3606], ["N", "2a", 0.8168, 0, 0.0552]], "relaxed_in": "r²SCAN", "starting_structure": "a calculated one from the Alexandria database"}, "values": {"host_band_gap_eV": 4.55, "stable_charges": null, "transition_levels": [{"charges": "0/-1", "above_valence_band_eV": 0.9, "below_conduction_band_eV": 3.65}], "formation_energy_with_fermi_level_at_valence_band_top_eV": {"0": 3.17, "-1": 4.08}, "formation_energy_with_fermi_level_in_mid_gap_eV": 1.8, "growth_for_these_energies": {"favours_the_defect": "most", "chemical_potentials_from_elements_at_0_K_eV": {"Al": -2.23, "Hf": -3.06}, "in_equilibrium_with": ["the phases into which the crystal would decompose, in its place", "N₂ gas at 1000 K and 1 bar", "solid HfO₂ from the Materials Project", "solid Hf₂ON₂ from the Materials Project", "solid AlN from the Materials Project"]}, "unpaired_electrons": {"0": 1, "-1": 0}, "capture_of_a_carrier": {"charge_before": 0, "captures": "electron", "zero_phonon_line_eV": 3.65, "relaxation_energy_eV": 1.1, "mean_phonon_energy_meV": 51, "huang_rhys_factor": null, "classical_barrier_to_nonradiative_capture_eV": null, "emission_peak_if_radiative_eV": 2.54, "emission_width_at_300_K_eV": 0.64}}, "ground_state": {"method": "r²SCAN", "program": "our DFT code", "energy_above_hull_meV_per_atom": 58, "magnetic_order": "none"}, "notes_on_the_results": {"notes": ["Aligned by the mean electrostatic potential, HSE06's valence-band top lies 0.50 eV below r²SCAN's, and its conduction-band bottom 0.33 eV above r²SCAN's, whose gap is 3.72 eV with the supercell's settings. These values leave out spin–orbit coupling, which narrows the ground state's gap by 0.02 eV. Unless it is said below, a deep level stays put while those edges move, so its depth changes by that edge's shift.", "The formation energies and levels are from single points in our DFT code with r²SCAN, at the same k-point, on the structures that VASP relaxed: the perfect cell's and the defect's at charges of +1, 0 and −1. The elements' energies are our DFT code's too, as the chemical potentials are. The structures, the spins, the orbitals that decide which states count and the relaxation that follows a capture are VASP's. So are r²SCAN's own gap and band edges above.", "It isn't known whether the defect can turn positive.", "At a charge of −1, it has 1 O at 1.86 Å and 3 N at 1.89 to 2.02 Å, where Hf had 3 O at 2.02 to 2.38 Å and 3 N at 2.04 to 2.13 Å (of which 2 O are now 2.68 to 2.70 Å away). At a charge of 0, with one unpaired electron and 75% of the atoms' spin on one N, it has 2 O at 1.85 to 2.53 Å and 3 N at 1.93 to 1.98 Å, where Hf had 3 O at 2.02 to 2.38 Å and 3 N at 2.04 to 2.13 Å (of which 1 O is now 2.78 Å away).", "These energies put the crystal 39 meV per atom above its competing phases of other formulas, so it is taken as level with them, which narrows the chemical potentials' range or fixes them.", "Where a closed shell's last filled and first empty orbitals lay close in energy and were at least partly localised, our DFT code relaxed it in r²SCAN both without spin and as a triplet. For the charge of +1, where they lay 0.02 eV apart, the triplet was then relaxed in VASP too, and there it lies 0.94 eV lower than the closed shell once the spread carriers have moved with the band edges (0.44 eV lower before), and so takes its place. No state with opposed spins and no net moment was sought.", "At a charge of 0 the defect can capture an electron from the conduction-band bottom, which frees 3.65 eV. The atoms then move, by 2.8 amu^½ Å in mass-weighted distance, and give 1.10 eV to phonons, so the emission peaks at 2.54 eV. Of that relaxation, 0.28 eV is the correction for the cell's size, mostly for the ions' polarisation beyond it. The motion and its forces are only those within the cell. By the forces that set off that motion, the phonons' mean energy is 51 meV. That makes the band 0.56 eV wide at half its height in the cold, and 0.64 eV at 300 K. The classical barrier to capture and the Huang–Rhys factor are too sensitive to the small forces that were left on the initial structure to be given. Any error in HSE06's gap passes into these energies. Stiff modes rule the phonons' mean energy, so a Huang–Rhys factor made from it would be a lower bound. In our tests in GaN, this method's emission peaks were 0.15 to 0.9 eV too low.", "This method gives each carrier all of its band edge's move from r²SCAN to HSE06, or none of it, though a carrier may really take a part. Carriers that several atoms near the defect share are given none, which may leave the calculated state too low at a charge of +1 and 0. Carriers in a wide orbital are given all of it, which raises the calculated state by 0.5 eV at a charge of +1, and may be too much. So the energy at a charge of +1 turns on that, and isn't settled. That leaves the list of stable charges unsettled.", "N₂ and O₂ are taken as no richer than at 1000 K and 1 bar, and all else is at 0 K. With the Fermi level less than 0.47 eV below the conduction-band bottom its energy is below zero, so it would form until it had pushed the Fermi level back.", "Only the nearest neighbours are listed, so longer bonds may be left out. HSE06 often makes so wide a gap too narrow, by a few tenths of an eV or, in the widest, by over 2 eV, so levels may lie further from one edge or both than is given, and one just inside the true gap may be missed. The edges' error also passes into the formation energies of charged states, and of those with a shallow or localised carrier.", "With two or more holes, this defect may have a lower structure than the search found, since two O atoms can then bond, and not every pair was tried. So the values that this is likeliest to change aren't given, and the others are for the structures that were found.", "The remaining notes are on the crystal's structure and ground state.", "The crystal lies 58 meV per atom above another structure of this formula, one from our own calculations in space group Cmc2_1."]}, "run_times": {"this_property": ["Our DFT code, r²SCAN single point (16 atoms, 48 k-points): 26 s on 4 vCPUs (Intel Xeon).", "Our DFT code, HSE06 single point with band energies (16 atoms, 24 k-points, bands at 5 k-points): 3.0 min on 16 vCPUs (Intel Xeon).", "Our DFT code, r²SCAN single point with band energies (16 atoms, 96 k-points, bands at 4 k-points): 47 s on 4 vCPUs (Intel Xeon).", "Our DFT code, r²SCAN DFPT Γ-point phonons, permittivity and Born charges with their ground state (16 atoms, 48 k-points, further k-points of its own for the field's response): 94 s on 16 vCPUs (Intel Xeon).", "pydefect, finite-size charge corrections, 14 runs: 2 to 4 s each on 4 vCPUs, summing to 37 s.", "Our DFT code, r²SCAN relaxation of a supercell's atoms, to compare its spins, 2 runs (80 atoms, 1 k-point): 4.0 min (2 steps) and 22 min (spin-polarised, 7 steps) on 4 vCPUs (Intel Xeon).", "Our DFT code, r²SCAN single point, 4 runs (80 atoms, 1 k-point): from 55 s to 4.0 min (spin-polarised) on 4 vCPUs (Intel Xeon), summing to 8.0 min.", "Its runs, timed or not, include those on the perfect crystal, and any on an element, but not those behind its hull of competing phases."]}}